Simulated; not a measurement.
{"film": "amorphous GeSe₂", "guest": "Rh", "method": "Plane-wave PAW DFT in our DFT code, at Γ, in fixed periodic cells with one added atom of the guest. Many starts were proposed by a learned potential, and r²SCAN found every structure here, with a cutoff of 330 eV, coarse grids and a held total spin. Energies are single points at those structures, with a free spin and the program's search for lower electronic states, in r²SCAN, r²SCAN+rVV10 and PBEsol at 570 eV, and in HSE06 and DD-PBE0 at 510 eV. (The cutoffs are smooth, and the program's warnings quote their upper ends, 10% higher.) Another method may prefer another site, spin or path than r²SCAN's. DD-PBE0 is PBE0 with 1/ε∞ of exact exchange, here 0.18. A full shell with a wide gap was tested for a magnetic state only in r²SCAN. There is no spin–orbit coupling, and no thermal or zero-point term. A cell's highest filled and lowest empty Kohn–Sham levels are given where they lie at the guest, shifted for its images, which can put them outside the gap.", "cells": "The film is modelled by 6 periodic cells, with no surface, which were chosen from 10 for a low energy and a wide gap. First a learned NEP potential quenched them from the melt at a median rate of about 0.5 K/ps under 0.3 GPa, and the learned PET-MAD-S 1.6 annealed those. r²SCAN, in an earlier build of our DFT code, then aged each by keeping whichever of over 100 local disturbances lowered it, and r²SCAN+rVV10 relaxed it to zero stress. This record uses 3 of them. ", "check_against_measurements": "We found no measured energy of solution or charge level to check these against. In As₂Se₃, cells with Cu, Ag or Au are stablest at −1 at mid-gap, while tracers of all three drift as about +1 in the real glass. In HSE06, +1 lies under 0.1 eV higher (4% of the gap or less). The guest's Bader charge is nearly the same at both, so the glass holds the two further electrons. Ten ions' bonds in silica, two silicate glasses and As₂Se₃ were a mean of 3.7% from those in X-ray absorption, and mostly too long, which missed our mark of 3%. The measured ions have compensating charges nearby, which these lack, and six are in a glass of another composition.", "known_errors": "Cells scatter by a median 0.14 eV, and in 10 trials another seed's first search moved the stablest energy by a mean of 0.15 eV (each about 6% of a typical one), and at worst by 0.65 eV. In cells four times as large, 9 energies at charge +1 moved by a mean of 0.02 eV (about 1%), 16 at +2 by 0.10 eV (2%), and 10 at higher charges by 0.25 eV (5%), and at worst by 0.53 eV. About a tenth of charged sites have a potential that is centred away from the guest, and can be further off. VASP's r²SCAN, at the same structures, differed from 21 energies of solution by a mean of 0.04 eV (1.5%). A search twice as hard found a site over 0.1 eV lower for 16 of 81 charges, and ended that much higher for 3. Real films have rarer and deeper sites, and other defects, than a few small cells do, and their density may differ.", "film_alone": {"atoms_in_a_cell": {"Ge": 34, "Se": 68}, "density_g_per_cm3": 4.15, "r²SCAN_permittivity_at_Γ_as_a_median_of_three_cells": {"static": 7.86, "optical": 5.7}, "flaws_summed_over_these_cells": {"Ge with 2 bonds": 5, "Ge with 3 bonds": 3, "Se with 3 bonds": 4, "Se with 1 bonds": 1}}, "definitions": "An energy of solution is that of moving one atom from its own crystal (fcc Rh, relaxed in each semilocal method on a dense mesh), or from the vacuum, to the lowest site found in a cell. Any electrons go to or from the middle of that method's gap. A real contact sets another Fermi level, and each eV higher adds the charge × 1 eV, so a negative energy needn't mean that the metal dissolves. A charge is the whole cell's, and needn't be the guest's oxidation state. Its images are corrected by Kumagai and Oba's scheme. Charges from −1 to +3 were tried. A learned potential relaxed over 100 starts in a cell, in its voids and its bonds, and at each charge r²SCAN relaxed the lowest few and some others. The guest replaces no atom, so a slow reaction with the film could end lower. A charge has values only if r²SCAN leaves no loose electron, hole or spin in the film in at least half of the cells, though the film's own bonds may take up or give a pair of electrons. A level under 0 or over the gap lies in a band. Two of the film's atoms count as bonded up to 0.33 Å over their covalent radii's sum, unless both are Si, Ge, B or P and they share two or more N, O or C neighbours. A bond is listed as broken or made only if their distance also changes by over 0.5 Å, and a metal's contacts with metals, Si or Ge aren't listed.", "stablest_charge_at_mid-gap": {"r²SCAN": "0", "r²SCAN+rVV10": "0", "PBEsol": "+1", "HSE06": "+1", "DD-PBE0": "+1"}, "its_mean_energy_of_solution_eV": {"from_its_crystal": {"r²SCAN": -0.83, "r²SCAN+rVV10": -0.8, "PBEsol": -0.88}, "from_the_free_atom": {"r²SCAN": -6.23, "r²SCAN+rVV10": -6.59, "PBEsol": -7.56, "HSE06": -5.59, "DD-PBE0": -5.8}}, "references'_moments_μB": {"the_free_atom": 3.0}, "methods_agree_on": {"the_stablest_charge": false, "the_sign_from_its_crystal": true, "the_sign_from_the_free_atom": true}, "by_charge": {"−1": {"mean_from_its_crystal_eV": {"r²SCAN+rVV10": -0.71, "PBEsol": -0.7}, "mean_from_the_free_atom_eV": {"r²SCAN": -6.15, "r²SCAN+rVV10": -6.5, "PBEsol": -7.37, "HSE06": -5.45, "DD-PBE0": -5.66}, "r²SCAN_lowest_sites": {"cell 1": {"from_its_crystal_eV": -0.89, "charge_correction_in_that_eV": 0.16, "film's_bonds_changed": {"broken": {"Ge–Se": 1}}, "neighbours_Å": "Ge 2.31, Se 2.43, Se 2.46, Ge 2.46, Se 2.66", "guest's_Bader_charge_e": -0.13, "cell's_moment_μB": 0, "atoms_within_3.6_Å_of_the_guest_xyz": "Ge -2.29 -0.31 -0.03; Se 0.25 -2.41 0.26; Se -0.04 2.43 -0.39; Ge -0.43 0.20 2.41; Se 1.38 -0.06 -2.28; Se -2.14 -1.42 -2.23; Ge -0.85 0.65 -3.27"}, "cell 2": {"from_its_crystal_eV": -0.96, "charge_correction_in_that_eV": 0.16, "film's_bonds_changed": {"broken": {"Ge–Se": 4, "Se–Se": 1}, "made": {"Ge–Se": 3}}, "neighbours_Å": "Ge 2.31, Ge 2.34, Se 2.53, Se 2.54, Se 2.56, Se 2.73, Ge 3.02", "guest's_Bader_charge_e": -0.04, "cell's_moment_μB": 0, "highest_filled_level": {"share_on_the_guest": 0.12}, "atoms_within_3.6_Å_of_the_guest_xyz": "Ge -0.76 0.09 2.18; Ge -2.05 0.76 -0.85; Se -0.62 -2.45 -0.09; Se 0.51 2.48 -0.11; Se 1.47 -0.48 -2.04; Se 1.63 -0.47 2.14; Ge 0.65 1.84 -2.30; Ge 1.21 -2.66 1.29"}, "cell 3": {"charge_correction_in_that_eV": 0.13, "film's_bonds_changed": {"broken": {"Ge–Se": 1, "Se–Se": 1}, "made": {"Se–Se": 1}}, "neighbours_Å": "Se 2.46, Se 2.48, Se 2.51, Se 2.54, Se 2.54, Se 2.55, Ge 3.08", "guest's_Bader_charge_e": 0.36, "cell's_moment_μB": 0, "atoms_within_3.6_Å_of_the_guest_xyz": "Se 0.46 2.15 -1.11; Se -1.54 1.14 1.56; Se 1.87 0.77 1.48; Se -2.02 -0.45 -1.47; Se 1.41 -1.37 -1.61; Se -0.61 -2.18 1.17; Ge -0.31 -0.49 -3.02; Ge -0.08 -3.32 -1.07"}}}, "0": {"mean_from_its_crystal_eV": {"r²SCAN": -0.83, "r²SCAN+rVV10": -0.8, "PBEsol": -0.84}, "mean_from_the_free_atom_eV": {"r²SCAN": -6.23, "r²SCAN+rVV10": -6.59, "PBEsol": -7.51, "HSE06": -5.56, "DD-PBE0": -5.77}, "r²SCAN_lowest_sites": {"cell 1": {"from_its_crystal_eV": -1.09, "film's_bonds_changed": {"broken": {"Ge–Se": 1}, "made": {"Ge–Se": 1}}, "neighbours_Å": "Ge 2.37, Ge 2.37, Se 2.42, Se 2.48, Se 2.60", "guest's_Bader_charge_e": -0.07, "cell's_moment_μB": 1.0, "guest's_Hirshfeld_moment_μB": 0.3, "atoms_within_3.6_Å_of_the_guest_xyz": "Ge -2.35 -0.28 -0.11; Ge -0.27 0.28 2.34; Se 0.14 -2.41 0.17; Se -0.08 2.47 -0.21; Se 1.22 0.06 -2.30; Ge -1.04 0.72 -3.28; Se -2.27 -1.39 -2.29"}, "cell 2": {"from_its_crystal_eV": -0.88, "film's_bonds_changed": {"broken": {"Ge–Se": 4, "Se–Se": 1}, "made": {"Ge–Se": 3}}, "neighbours_Å": "Ge 2.33, Ge 2.36, Se 2.46, Se 2.52, Se 2.57, Se 2.69, Ge 3.07", "guest's_Bader_charge_e": -0.04, "cell's_moment_μB": 1.0, "guest's_Hirshfeld_moment_μB": 0.11, "highest_filled_level": {"share_on_the_guest": 0.12}, "lowest_empty_level": {"share_on_the_guest": 0.09}, "atoms_within_3.6_Å_of_the_guest_xyz": "Ge -0.82 0.08 2.18; Ge -2.08 0.73 -0.84; Se 0.59 2.39 -0.14; Se -0.63 -2.44 -0.09; Se 1.42 -0.51 -2.08; Se 1.57 -0.46 2.14; Ge 0.62 1.78 -2.43; Ge 1.19 -2.67 1.32"}, "cell 3": {"from_its_crystal_eV": -0.51, "film's_bonds_changed": {"broken": {"Ge–Se": 2, "Se–Se": 1}, "made": {"Se–Se": 1}}, "neighbours_Å": "Se 2.45, Se 2.48, Se 2.52, Se 2.52, Se 2.54, Se 2.55, Ge 3.09", "guest's_Bader_charge_e": 0.36, "cell's_moment_μB": 1.0, "guest's_Hirshfeld_moment_μB": 0.06, "atoms_within_3.6_Å_of_the_guest_xyz": "Se 0.52 2.08 -1.18; Se -1.60 1.09 1.55; Se -1.99 -0.50 -1.46; Se 1.78 0.80 1.60; Se 1.44 -1.39 -1.57; Se -0.61 -2.17 1.19; Ge -0.29 -0.60 -3.02; Ge -0.05 -3.36 -1.03"}}}, "+1": {"mean_from_its_crystal_eV": {"r²SCAN": -0.76, "r²SCAN+rVV10": -0.73, "PBEsol": -0.88}, "mean_from_the_free_atom_eV": {"r²SCAN": -6.17, "r²SCAN+rVV10": -6.52, "PBEsol": -7.56, "HSE06": -5.59, "DD-PBE0": -5.8}, "r²SCAN_lowest_sites": {"cell 1": {"from_its_crystal_eV": -1.15, "charge_correction_in_that_eV": 0.16, "film's_bonds_changed": {"broken": {"Ge–Se": 1}, "made": {"Ge–Se": 1}}, "neighbours_Å": "Ge 2.36, Ge 2.36, Se 2.41, Se 2.49, Se 2.60", "guest's_Bader_charge_e": -0.05, "cell's_moment_μB": 0, "atoms_within_3.6_Å_of_the_guest_xyz": "Ge -0.36 0.32 2.31; Ge -2.33 -0.30 -0.22; Se 0.15 -2.40 0.14; Se -0.08 2.48 -0.24; Se 1.16 0.04 -2.32; Se -2.27 -1.41 -2.36"}, "cell 2": {"from_its_crystal_eV": -0.59, "charge_correction_in_that_eV": 0.14, "film's_bonds_changed": {"broken": {"Ge–Se": 5}, "made": {"Ge–Se": 4}}, "neighbours_Å": "Ge 2.37, Ge 2.43, Se 2.43, Se 2.46, Se 2.56, Se 2.57", "guest's_Bader_charge_e": 0.03, "cell's_moment_μB": 0, "highest_filled_level": {"share_on_the_guest": 0.09}, "lowest_empty_level": {"share_on_the_guest": 0.07}, "atoms_within_3.6_Å_of_the_guest_xyz": "Ge -1.11 -2.09 0.04; Ge -0.44 0.22 2.38; Se 2.30 -0.59 0.53; Se -1.77 1.52 -0.75; Se 0.52 -0.62 -2.42; Se 0.39 2.50 -0.44; Ge 2.64 -1.29 -1.79"}, "cell 3": {"from_its_crystal_eV": -0.54, "charge_correction_in_that_eV": 0.13, "film's_bonds_changed": {"broken": {"Ge–Se": 2, "Se–Se": 1}, "made": {"Ge–Se": 1, "Se–Se": 1}}, "neighbours_Å": "Se 2.48, Se 2.50, Se 2.51, Se 2.52, Se 2.55, Se 2.55", "guest's_Bader_charge_e": 0.36, "cell's_moment_μB": 0, "highest_filled_level": {"share_on_the_guest": 0.12}, "atoms_within_3.6_Å_of_the_guest_xyz": "Se -1.61 1.10 1.53; Se 0.65 2.13 -1.15; Se -1.93 -0.32 -1.57; Se -0.73 -2.15 1.08; Se 1.41 -1.46 -1.53; Se 1.69 0.69 1.77; Ge -0.18 -0.57 -3.06; Ge 2.82 1.97 0.05; Ge -0.16 -3.38 -1.13"}}}, "+3": {"mean_from_its_crystal_eV": {"r²SCAN": 2.17, "r²SCAN+rVV10": 2.18, "PBEsol": 1.72}, "mean_from_the_free_atom_eV": {"r²SCAN": -3.23, "r²SCAN+rVV10": -3.61, "PBEsol": -4.95, "HSE06": -2.61, "DD-PBE0": -2.88}, "r²SCAN_lowest_sites": {"cell 1": {"from_its_crystal_eV": 2.11, "charge_correction_in_that_eV": 1.32, "film's_bonds_changed": "none", "neighbours_Å": "Ge 2.38, Se 2.46, Se 2.51, Se 2.53, Se 2.54", "guest's_Bader_charge_e": 0.17, "cell's_moment_μB": 0, "atoms_within_3.6_Å_of_the_guest_xyz": "Ge 0.46 1.06 -2.09; Se -0.65 -2.24 -0.78; Se -2.39 0.71 0.24; Se 0.25 2.44 0.59; Se 2.32 -1.04 -0.01"}, "cell 2": {"from_its_crystal_eV": 2.24, "charge_correction_in_that_eV": 1.35, "film's_bonds_changed": {"broken": {"Ge–Se": 5}, "made": {"Ge–Se": 4, "Se–Se": 1}}, "neighbours_Å": "Ge 2.33, Ge 2.40, Se 2.42, Se 2.45, Se 2.57, Se 2.75", "guest's_Bader_charge_e": -0.02, "cell's_moment_μB": 0, "atoms_within_3.6_Å_of_the_guest_xyz": "Ge -1.10 -2.04 0.31; Ge -0.33 0.24 2.37; Se 2.28 -0.68 0.43; Se -1.88 1.44 -0.62; Se 0.22 2.50 -0.55; Se 0.27 -1.17 -2.47; Ge 2.64 -1.56 -1.80"}, "cell 3": {"from_its_crystal_eV": 2.16, "charge_correction_in_that_eV": 1.42, "film's_bonds_changed": {"broken": {"Ge–Se": 2}, "made": {"Ge–Se": 1, "Se–Se": 1}}, "neighbours_Å": "Ge 2.35, Se 2.43, Se 2.51, Se 2.53, Se 2.61, Se 2.69", "guest's_Bader_charge_e": 0.16, "cell's_moment_μB": 0, "atoms_within_3.6_Å_of_the_guest_xyz": "Ge 1.17 -2.03 0.07; Se 0.85 0.89 -2.09; Se -1.35 -1.52 -1.48; Se 1.28 1.56 1.53; Se -0.73 -1.92 1.61; Se -2.11 1.66 0.23; Ge -1.42 0.35 -2.86"}}}}, "charges_with_no_value": {"+2": "In r²SCAN a hole lies in the film, or in a new bond between its anions, in most or all of the cells."}, "doubts": ["Some of these results are doubtful; see the notes after them."], "notes_on_the_results": {"doubts": ["At charge −1 in cell 1, the guest binds to or undoes a flaw of the cell's own (Ge with 2 bonds), which may hold some of the charge, and may be rarer in a real film.", "At charge −1 in cell 2, the guest binds to or undoes a flaw of the cell's own (Ge with 3 bonds), which may hold some of the charge, and may be rarer in a real film.", "At charge −1 in cell 3, the guest binds to or undoes a flaw of the cell's own (Se with 1 bonds), which may hold some of the charge, and may be rarer in a real film.", "At charge −1, the cells' sites rank quite differently in PBEsol than in r²SCAN, so the mean there is probably too high, and its levels unsure.", "At charge 0 in cell 1, the guest binds to or undoes a flaw of the cell's own (Ge with 2 bonds), which may hold some of the charge, and may be rarer in a real film.", "At charge 0 in cell 2, the guest binds to or undoes a flaw of the cell's own (Ge with 3 bonds), which may hold some of the charge, and may be rarer in a real film.", "At charge 0 in cell 3, the guest binds to or undoes a flaw of the cell's own (Se with 1 bonds), which may hold some of the charge, and may be rarer in a real film.", "At charge 0 in cell 3, the charge may only just stay at the guest, as it didn't in the search's first look, which can have been at another site.", "At charge +1 in cell 1, the guest binds to or undoes a flaw of the cell's own (Ge with 2 bonds, Se with 3 bonds), which may hold some of the charge, and may be rarer in a real film.", "At charge +1 in cell 2, the guest binds to or undoes a flaw of the cell's own (Ge with 2 bonds, Ge with 3 bonds, Se with 3 bonds), which may hold some of the charge, and may be rarer in a real film.", "At charge +1 in cell 3, the guest binds to or undoes a flaw of the cell's own (Se with 1 bonds, Se with 3 bonds), which may hold some of the charge, and may be rarer in a real film.", "At charge +3 in cell 1, the guest binds to or undoes a flaw of the cell's own (Ge with 2 bonds, Se with 3 bonds), which may hold some of the charge, and may be rarer in a real film.", "At charge +3 in cell 1, the film ends 0.15 eV lower in r²SCAN once the guest is taken out again, and that gain isn't counted.", "At charge +3 in cell 2, in PBEsol, a hole lies in the film, or in a new bond between its anions.", "At charge +3 in cell 2, the guest binds to or undoes a flaw of the cell's own (Ge with 3 bonds, Se with 3 bonds), which may hold some of the charge, and may be rarer in a real film.", "At charge +3 in cell 3, the guest binds to or undoes a flaw of the cell's own (Se with 1 bonds), which may hold some of the charge, and may be rarer in a real film."]}, "run_times": ["the guest's starting places, by geometry alone, 3 runs: 11 to 14 s each on 4 vCPUs (AMD EPYC).", "relaxations with a learned potential, and not DFT, 30 runs (103 atoms): 2 to 22 s each on one shared H100.", "relaxations at each charge, in r²SCAN at the searches' cutoff, in our DFT code, 3 runs (103 atoms): 7,637 to 17,365 s each on 16 vCPUs (Intel Xeon).", "single points in r²SCAN, then r²SCAN+rVV10, then PBEsol, with the search for lower states, in our DFT code, 15 runs (102 to 103 atoms): 239 to 1,475 s each on 8 vCPUs (AMD EPYC, AMD EPYC 9755, Intel Xeon).", "single points in HSE06, then DD-PBE0, with the search for lower states, in our DFT code, 3 runs (102 atoms): 45 to 49 s each on one H200.", "single points in HSE06, then DD-PBE0, with the search for lower states, in our DFT code, 12 runs (103 atoms): 43 to 72 s each on one H100.", "relaxations of the film with the guest taken out, in r²SCAN at the searches' cutoff, in our DFT code, 3 runs (102 atoms): 848 to 1,378 s each on 4 vCPUs (AMD EPYC 9755, Intel Xeon).", "single points in r²SCAN, with the search for lower states, in our DFT code, 3 runs (102 atoms): 565 to 765 s each on 8 vCPUs (AMD EPYC 9755, Intel Xeon).", "relaxations at each charge, in r²SCAN at the searches' cutoff, in our DFT code, 4 runs (103 atoms): 1,557 to 5,287 s each on 4 vCPUs (AMD EPYC, AMD EPYC 9755).", "the free atom in r²SCAN, in our DFT code (1 atoms): 34 s on 8 vCPUs (AMD EPYC).", "the free atom in r²SCAN+rVV10, in our DFT code (1 atoms): 91 s on 8 vCPUs (Intel Xeon).", "the free atom in PBEsol, in our DFT code (1 atoms): 21 s on 8 vCPUs (AMD EPYC).", "the free atom in HSE06, in our DFT code (1 atoms): 59 s on 8 vCPUs (Intel Xeon).", "the free atom in DD-PBE0, in our DFT code (1 atoms): 58 s on 8 vCPUs (AMD EPYC).", "the guest's own crystal, relaxed in r²SCAN, in our DFT code (1 atoms): 12 s on 8 vCPUs (AMD EPYC).", "the guest's own crystal, relaxed in r²SCAN+rVV10, in our DFT code (1 atoms): 25 s on 8 vCPUs (Intel Xeon).", "the guest's own crystal, relaxed in PBEsol, in our DFT code (1 atoms): 13 s on 8 vCPUs (AMD EPYC)."]}